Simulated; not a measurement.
{"formula": "La3In4Ge", "space_group": "I4/mcm", "property": "dilute substitutional solute", "of": {"solute": "P"}, "method": {"name": "r²SCAN supercell, relaxed in a fixed cell and corrected for its strain", "program": "dft", "known_error": "In pure non-magnetic metals, plain r²SCAN missed 22 measured heats of solution by 0.13 eV on average and up to 0.5, 32 changes of volume by 0.6 Å³ and up to 3.8, with transition metals' the worst, and 18 bindings with a vacancy by 0.07 eV and up to 0.2, and all three heats at saturation were 0.3 to 0.7 eV too high; no compound was checked."}, "notes": ["One atom of P took the place of one of Ge or In or La in a supercell of 64 atoms that repeats every 12.3 Å, and the atoms were relaxed in the fixed cell. Each of four unlike sites was calculated.", "An element's sites are numbered in the order in which the structure lists them."], "values": {"replaces": "Ge", "heat_of_solution_from_its_element_eV": -2.34, "chemical_potential_of_the_replaced_atom_for_that_heat_from_its_element_eV": -0.89, "heat_of_solution_at_saturation_eV": 0.26, "change_of_volume_Å3_per_solute_atom": -4.2}, "structure": {"cell": {"a": 8.683, "c": 12.168}, "sites": [["La", "4a", 0, 0, 0.25], ["La", "8h", 0.166, 0.666, 0], ["In", "16l", 0.1423, 0.6423, 0.3149], ["Ge", "4c", 0, 0, 0]], "relaxed_in": "r²SCAN", "starting_structure": "a calculated one from the Materials Project"}, "ground_state": {"method": "r²SCAN", "program": "dft", "energy_above_hull_meV_per_atom": 10, "magnetic_order": "none"}, "notes_on_the_results": {"notes": ["Its heat of solution on Ge is −2.34 eV, counted from black P (space group Cmce; measured enthalpies usually start from red P or else from white P, which lies higher), so dissolving it gives off heat. That is for the growth of the host that favours the solute most, with a chemical potential, counted from the element at 0 K, of −0.89 eV for Ge, in equilibrium with solid La₄Ge₃ (structure by analogy), solid LaIn₂ from the Materials Project and solid La₂InGe₂ from the Materials Project. The heat would be −1.39 eV on In, 1.73 eV on La2 and 1.94 eV on La1, in the growth that favours each. At saturation the heat on Ge is 0.26 eV, with chemical potentials, counted from the elements at 0 K, of −2.61 eV for P and −0.89 eV for Ge, in equilibrium with solid La₄Ge₃ (structure by analogy), solid LaIn₂ from the Materials Project, solid La₂InGe₂ from the Materials Project and solid LaP from the Materials Project. That heat depends on how stable solid La₄Ge₃ really is, for which only a predicted structure was used. The higher the heat at saturation, the less dissolves.", "With the P on Ge, relaxing moves the nearest atoms: 6 La by 0.11 Å inwards. The P stays on the site, and as nearest neighbours has 6 La at 2.93 to 3.13 Å. By the cell's stress and the host's bulk modulus, each atom of P would shrink the crystal by 4.2 Å³, or 15% of a mean atom's volume. This state has no moments, and no run started with one on the solute.", "On In the P would change the volume by −11.9 Å³, and has 4 In at 2.79 to 3.85 Å and 6 La at 3.09 to 3.78 Å. On La2 it would change the volume by −0.2 Å³, ends 1.14 Å off the site, and has 2 Ge at 2.38 Å and 2 In at 2.66 Å. On La1 it would change the volume by −5.0 Å³, ends 1.45 Å off the site, and has 2 Ge at 2.29 to 2.45 Å and 1 In at 2.72 Å.", "No site between the atoms was calculated. Each cell was relaxed again after the P had been pushed 0.3 Å off its place, so that no symmetry could hold it. That lowered the cell's energy by 1.53 eV for the lone P on La1, and the results above are for that form. A lower form may still have been missed. Zero-point motion and the entropy of vibrations are left out."]}, "run_times": {"this_property": ["Choice of a supercell: 2 s on 16 vCPUs (AMD EPYC).", "r²SCAN single point, 8 runs: from 12 s (16 atoms, 300 k-points) to 5.9 min (64 atoms, 75 k-points) on 16 vCPUs (AMD EPYC), summing to 15 min.", "r²SCAN relaxation in a fixed cell, 13 runs (64 atoms, 16 k-points): from 37 s (5 steps) to 6.3 min (14 steps) on 16 vCPUs (AMD EPYC), summing to 27 min.", "Together these used 11 vCPU-hours.", "Its runs, timed or not, include those on the perfect crystal, but not any shared ones behind its elements' energies and its competing phases."]}}